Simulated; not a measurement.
{"formula": "C6H16Cl4MnN2", "space_group": "P2_1/m", "property": "altermagnetism and spin splitting", "method": {"name": "r²SCAN+rVV10", "program": "dft", "known_error": "Its classing of a given order agreed with a second analysis for all 137 antiferromagnets in our tests, so it is as sure as the calculated order and structure."}, "notes": ["In the calculated order, spins are opposed in all of the Mn–Mn pairs at 5.93 Å and in none at 6.85 Å. The real crystal's pattern can be another.", "The remaining notes are on the crystal's structure and ground state.", "Without a U, the gap in r²SCAN+rVV10 of a compound with moments on an open d shell can be several times too narrow.", "r²SCAN+rVV10 can choose the wrong magnetic order, or give one to a crystal that really has none."], "structure": {"cell": {"a": 5.931, "b": 14.277, "c": 6.855, "beta": 90.11}, "sites": [["N", "4f", 0.0422, 0.081, 0.3762], ["H", "4f", 0.0317, 0.6339, 0.5425], ["H", "4f", 0.0017, 0.1596, 0.1183], ["H", "4f", 0.0487, 0.042, 0.7697], ["H", "4f", 0.2134, 0.07, 0.1093], ["H", "4f", 0.2657, 0.544, 0.7572], ["H", "4f", 0.2678, 0.1742, 0.2421], ["H", "4f", 0.3061, 0.5141, 0.3977], ["H", "4f", 0.3435, 0.0912, 0.5358], ["Mn", "2e", 0.5379, 0.25, 0.7397], ["C", "4f", 0.1319, 0.5092, 0.6754], ["C", "4f", 0.1376, 0.1251, 0.1972], ["C", "4f", 0.2249, 0.0364, 0.4946], ["Cl", "2e", 0.1369, 0.25, 0.7055], ["Cl", "2e", 0.6577, 0.25, 0.4077], ["Cl", "4f", 0.3796, 0.6095, 0.105]], "relaxed_in": "r²SCAN+rVV10", "starting_structure": "a measured one from the Crystallography Open Database"}, "values": {"is_altermagnet": false, "largest_spin_moment_within_a_sphere_μB": 4.23}, "ground_state": {"method": "r²SCAN+rVV10", "program": "dft", "energy_above_hull_meV_per_atom": 104, "magnetic_order": "antiferromagnetic"}, "notes_on_the_results": {"notes": ["It isn't an altermagnet, since a translation takes one spin's atoms to the other's, which makes the two spins' bands the same at every k-point. None of the orders that were searched is one.", "The remaining notes are on the crystal's structure and ground state.", "Its volume ends 6% smaller than in the measured structure from which it began. The calculation leaves out thermal and zero-point expansion."]}}